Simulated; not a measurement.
{"formula": "V6Cr5Ni", "space_group": "Immm", "property": "orbital make-up of the electronic states", "method": {"name": "r²SCAN, with Löwdin's projections of the states", "program": "our DFT code", "known_error": "In our tests on 61 crystals, our DFT code and VASP agreed within 0.05 eV on a centre and 1 point on a share nine times in ten, but another choice of orbitals often changes a share by 10 to 60% of itself, and typically moves a centre by 0.1 eV, or by 0.3 for an early metal's d and 0.7 for a metal's p."}, "notes": ["Our DFT code projects the states on free atoms' orbitals, made orthogonal by Löwdin's method, and our own script averages over energy, so counts and shares are approximate.", "A shell's centre is the mean energy of the middle 80% of its filled states, over all its element's atoms, and its marks are the means around their 10% and 90% points. Its count includes its share of the bonds, so a formally empty shell has one too.", "Energies are from the Fermi level, and states are counted down to −12 eV, or −17 for V 3d and Cr 3d. A shell may have gaps between its marks, so its centre is a mean and needn't be a level. Weight in a distant band can pull a mark far out, and the centre too.", "Densities of states are of both spins, and are converged to about 5%, except beside narrow peaks and in dips. Those at the Fermi level are averaged over about 0.1 eV, so beside a steep edge they take in its tail.", "The rest of the states lies in shells that aren't named, such as most elements' outer s, or in no orbital, as between the atoms. Most metals' empty p shells aren't projected on, so their neighbours' counts and shares take in part of that weight.", "The remaining notes are on the crystal's structure and ground state.", "r²SCAN puts the magnetic metals Cr, Fe and Co too low in energy beside many of their compounds, so one that has been made can seem unstable, most of all where that element is among its competing phases.", "r²SCAN can give a metal moments that are too large, or that the real one lacks, and can choose the wrong order."], "values": {"filled_shells": {"V 3d": {"electrons_per_atom": 3.9, "centre_eV": -1.71, "lower_mark_eV": -3.4, "upper_mark_eV": -0.4}, "Cr 3d": {"electrons_per_atom": 5.2, "centre_eV": -1.7, "lower_mark_eV": -3.3, "upper_mark_eV": -0.5}, "Ni 3d": {"electrons_per_atom": 8.7, "centre_eV": -2.74, "lower_mark_eV": -3.7, "upper_mark_eV": -1.3}}, "states_at_the_fermi_level_per_eV_per_atom": 0.77, "mean_states_per_eV_per_atom_in_ranges_from_the_fermi_level": {"−1.5 to 0 eV": 1.49, "−0.3 to 0 eV": 0.92, "0 to 0.3 eV": 0.61, "0 to 1.5 eV": 0.62}, "shares_at_the_fermi_level_percent": {"V 3d": 56, "Cr 3d": 25, "Ni 3d": 4, "the rest": 14}, "states_at_the_fermi_level_per_eV_per_atom_of_its_element": {"V 3d": 0.86, "Cr 3d": 0.47, "Ni 3d": 0.4}}, "structure": {"cell": {"a": 4.149, "b": 5.87, "c": 12.398}, "sites": [["V", "4g", 0, 0.2462, 0], ["V", "8l", 0, 0.2514, 0.3328], ["Cr", "2b", 0, 0.5, 0.5], ["Cr", "4i", 0, 0, 0.1669], ["Cr", "4j", 0.5, 0, 0.3359], ["Ni", "2c", 0.5, 0.5, 0]], "relaxed_in": "r²SCAN", "starting_structure": "a calculated one from the Alexandria database"}, "ground_state": {"method": "r²SCAN", "program": "our DFT code", "energy_above_hull_meV_per_atom": 37, "magnetic_order": "ferrimagnetic"}, "notes_on_the_results": {"notes": ["Within 1.5 eV of the Fermi level the density of states, per eV and atom and averaged over about 0.1 eV, is highest (1.99) at −1.05 eV. Within 1.5 eV of the Fermi level it is lowest (0.52) at +0.30 eV."]}, "run_times": {"this_property": ["Our DFT code, r²SCAN single point with density of states (12 atoms, 9×9×9 k-mesh, 17×17×17 k-mesh for the density of states, spin-polarised): 2.3 min on 16 vCPUs (AMD EPYC)."]}}